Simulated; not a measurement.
{"formula": "Y2AuGa3", "space_group": "Fmmm", "property": "plasma frequency and Fermi velocity", "method": {"name": "r²SCAN", "program": "The DFT code and BoltzTraP2 26.3.1", "known_error": "In our tests on 28 metals, its plasma frequencies missed the measured ones by 13% in the median and were mostly too high, most of all in the magnets Fe and FeSn, at 1.7 and 2.6 times the measured."}, "notes": ["BoltzTraP2 interpolated the bands from 942 irreducible k-points. The sums over the Fermi surface are at 300 K, without spin–orbit coupling. The plasma frequency is Drude's, unscreened. All electrons are taken to have one mean free path λ, which isn't calculated. Correlations that make electrons heavier are left out."], "structure": {"cell": {"a": 7.566, "b": 8.719, "c": 15.135}, "sites": [["Y", "8f", 0.25, 0.25, 0.25], ["Y", "8g", 0.2427, 0, 0], ["Au", "8i", 0, 0, 0.1686], ["Ga", "8i", 0, 0, 0.337], ["Ga", "16m", 0, 0.2463, 0.4178]], "relaxed_in": "r²SCAN", "starting_structure": "a calculated one from the Alexandria database"}, "values": {"plasma_frequency_eV": 3.76, "rms_fermi_velocity_1e5_m_per_s": 5.04, "resistivity_times_mean_free_path_1e-16_ohm_m2": 18.9, "lowest_plasma_frequency_eV": 3.01, "highest_plasma_frequency_eV": 4.78, "resistivity_times_mean_free_path_along_best_axis_1e-16_ohm_m2": 12.1, "resistivity_times_mean_free_path_along_worst_axis_1e-16_ohm_m2": 29.3}, "ground_state": {"method": "r²SCAN", "program": "dft", "energy_above_hull_meV_per_atom": 29, "magnetic_order": "none"}, "notes_on_the_results": {"notes": ["The plasma frequency is 4.78 eV along a, 3.23 along b and 3.01 along c, with a root mean square of 3.76. On their own k-mesh, these sums have 0.44 states per eV and atom at the Fermi level.", "The resistivity times λ is 12.1 × 10⁻¹⁶ Ω m² along a, 23.5 along b and 29.3 along c, with a harmonic mean of 18.9."]}, "run_times": {"this_property": ["r²SCAN single point with band energies, 7 runs (12 atoms, 189 k-points): from 10 s (bands at 62 k-points) to 47 s (bands at 320 k-points) on 16 vCPUs (Intel Xeon), summing to 3.6 min.", "BoltzTraP2, band interpolation and Boltzmann transport, 4 runs (12 atoms): from 2 s (6 bands, 62 irreducible k-points) to 11 s (7 bands, 942 irreducible k-points) on 4 vCPUs (Intel Xeon), summing to 22 s.", "Together these used 59 vCPU-minutes."]}}